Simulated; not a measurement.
{"material": "amorphous SiO₂/largely crystalline HfO₂ with an oxide layer of 50% Ta and 50% Tl", "family": "dipole layers between amorphous silica and largely crystalline hafnia", "design": {"dopant": "Tl", "codopant": "Ta", "share": 50}, "added_cations_1e14_per_cm2": {"Ta": 3.63, "Tl": 3.63}, "method": "Learned potentials made this structure. NEP89 quenched the two films, and PET-MAD relaxed them, and then, with every mass set to 25 u, melted the middle of the stack at 5000 K, held it at 3200 K for 4.5 ps, cooled it to 1400 K in 9 ps and then to 100 K, and relaxed it. r²SCAN at 500 eV (PAW, Γ point, dipole correction) then relaxed it for up to 12 steps, towards 0.12 eV/Å. Atoms tagged 0 stayed where the potentials put them, and those tagged 2 moved as one body. The undoped stacks' and crystalline oxides' values were calculated beforehand in the DFT code, with the same PAW files. A threshold shift is the vacuum step of a blank, which is the same stack with a layer of HfO₂, less this stack's.", "check_against_measurements": "This method missed its check: for six elements, differences between mean shifts were 0.32 V off, where 0.25 was allowed and predicting no change gives 0.44. That supports a large change's direction, and not its size. The other quantities are unchecked. No measured shift was compared for Tl.", "limits": "There is no silicon channel, gate metal or fixed charge, and the layer was put at the interface by hand. The potentials have no explicit long-range electrostatics. PET-MAD's energies favour large dipoles more than r²SCAN's do, so it probably exaggerates differences between layers. The slab's free faces can set its gap. The melt's height is fixed by an assumed volume for each oxide, which the added thickness mostly repeats.", "note": "This is one small glass. Its step scatters from glass to glass by 0.6 to 1.2 V, depending on the layer, so only the mean of many is a prediction. A state's shares are as the DFT code divides it among the atoms, and another division would give other shares.", "zero_of_the_shifts": "The blank only adds HfO₂ to HfO₂, which should shift nothing, yet its vacuum step lies 0.26 ± 0.05 V from that of the stack with no layer, for an unknown cause. So the zero of these shifts is unsure by about that much, and those from the blank were mostly more negative than the measured ones.", "threshold_shift_of_all_cells_V": {"mean": -0.627, "standard_error": 0.073, "cells": 128, "mean_from_the_stack_with_no_layer": -0.362}, "r2SCAN": {"vacuum_step_hafnia_less_silica_eV": -0.701, "slab_gap_eV": 3.822, "highest_filled_state_shares": {"O": 0.68, "Si": 0.0, "Hf": 0.04, "Ta": 0.0, "Tl": 0.27}, "lowest_empty_state_shares": {"O": 0.4, "Si": 0.01, "Hf": 0.07, "Ta": 0.39, "Tl": 0.13}, "threshold_shift_V": -0.402, "largest_force_left_eV_per_angstrom": 0.036, "dopants": {"Ta": {"effective_coordination_number": 4.78, "oxygen_bond_angstrom": 1.916, "share_of_its_oxygens_on_Si": 0.29, "share_of_its_oxygens_on_Hf": 0.81}, "Tl": {"effective_coordination_number": 5.04, "oxygen_bond_angstrom": 2.811, "share_of_its_oxygens_on_Si": 0.43, "share_of_its_oxygens_on_Hf": 0.61}}, "Si_O_Si_bridges": 44, "oxygens_on_one_Si": 8, "O_O_bonds": 0}, "structure_from_the_learned_potentials": {"cell_angstrom": [10.5, 10.5, 29.0], "elements": "O Si O Si O O Si Si O Si O Si O O O O Si O O O O Si Si O O O Si O O O O O Si O O O O Si O O O O Si O O Si Si Si O O O Si O O Si O O O O O O Si Si O O O O O Si Si Si Si O O O O O Hf O Hf O Hf O O O O Hf O O O Hf O O O Hf Hf O O O O O Hf O O O Hf O O O O O Hf Hf Hf Hf Hf Hf O O Hf O O O O Hf Hf O Hf O O Hf O Hf O O O O Hf Hf Hf O O O O O Ta O O Ta Ta Tl O O Tl O O O O Tl O Tl O O Ta", "tags": "11000111100000111010100001100110101010001001010000001100100111111111110012121112111122121221121111122122122212211212212221221212222211112212121111111111111111111111", "positions_angstrom": [[1.317, 10.374, 12.5], [7.833, 4.524, 11.261], [5.775, 4.204, 5.293], [0.482, 7.724, 5.936], [7.397, 4.171, 7.303], [4.17, 4.082, 11.853], [5.676, 0.95, 9.551], [4.895, 7.036, 14.463], [6.632, 4.801, 12.309], [7.151, 4.893, 5.856], [1.87, 5.605, 8.171], [2.647, 4.184, 8.182], [4.549, 8.046, 6.194], [10.038, 4.964, 7.168], [6.623, 2.244, 9.24], [7.392, 5.155, 9.825], [6.443, 6.429, 9.502], [0.224, 9.252, 5.392], [7.467, 7.711, 9.549], [6.677, 8.81, 7.307], [4.862, 1.706, 10.76], [1.114, 0.074, 5.844], [10.056, 5.0, 5.536], [2.691, 8.866, 8.097], [0.391, 0.531, 7.212], [1.316, 5.526, 11.952], [3.685, 2.83, 10.927], [0.072, 7.45, 7.512], [1.223, 1.496, 5.063], [10.311, 5.927, 9.711], [3.01, 3.513, 9.626], [8.544, 4.627, 5.032], [3.098, 10.006, 9.207], [0.797, 4.043, 5.056], [2.613, 1.915, 11.758], [3.434, 2.932, 5.347], [6.762, 10.218, 9.579], [5.918, 7.465, 6.825], [4.088, 4.281, 7.446], [10.306, 6.548, 5.054], [6.273, 6.574, 15.155], [8.363, 1.619, 7.398], [0.286, 5.98, 8.192], [0.17, 3.465, 10.639], [2.669, 10.062, 5.898], [5.161, 5.368, 11.929], [9.507, 0.617, 8.02], [7.537, 9.067, 8.652], [5.611, 6.534, 8.117], [2.092, 7.518, 5.884], [8.942, 9.605, 8.125], [4.738, 3.371, 6.25], [8.168, 2.969, 11.055], [9.678, 1.257, 9.522], [7.131, 2.637, 7.787], [1.788, 3.089, 7.31], [9.157, 5.24, 11.877], [5.706, 2.26, 7.02], [6.842, 6.506, 5.888], [4.637, 6.447, 12.992], [4.428, 0.294, 8.682], [9.6, 2.242, 10.798], [4.771, 9.493, 15.868], [4.643, 8.654, 14.474], [3.088, 2.681, 16.114], [3.328, 9.661, 10.848], [5.249, 6.281, 10.592], [1.838, 0.486, 9.664], [2.226, 0.378, 11.29], [0.099, 5.057, 11.076], [1.808, 2.898, 5.672], [3.081, 8.616, 6.532], [6.699, 1.656, 15.314], [2.011, 8.97, 23.964], [1.852, 2.39, 20.166], [5.511, 8.968, 23.96], [5.078, 7.86, 19.799], [0.601, 0.858, 19.587], [7.22, 6.032, 18.102], [3.762, 2.571, 23.526], [10.394, 4.819, 18.309], [4.04, 2.152, 19.986], [5.341, 0.081, 20.255], [2.102, 5.293, 17.286], [3.764, 4.04, 22.135], [7.264, 4.039, 22.144], [8.216, 2.031, 16.475], [2.02, 6.528, 23.909], [3.643, 0.852, 18.439], [0.261, 4.043, 22.148], [7.261, 2.566, 23.531], [3.668, 3.93, 19.079], [5.635, 5.385, 20.367], [9.011, 6.526, 23.916], [3.811, 9.395, 19.308], [8.563, 4.509, 18.556], [9.602, 1.931, 14.937], [1.308, 7.742, 16.098], [1.98, 5.334, 20.306], [2.015, 3.719, 23.956], [7.266, 1.314, 21.945], [6.942, 6.905, 19.935], [3.77, 6.569, 21.95], [0.254, 1.317, 21.95], [2.701, 7.592, 18.866], [5.514, 5.158, 22.432], [0.259, 9.289, 22.15], [7.264, 6.567, 21.954], [8.598, 5.519, 20.28], [3.76, 9.289, 22.144], [9.01, 3.718, 23.964], [7.228, 1.256, 19.782], [1.618, 3.934, 18.792], [3.763, 7.82, 23.537], [2.34, 1.007, 16.83], [0.261, 7.822, 23.544], [9.012, 5.159, 22.44], [2.105, 10.145, 20.304], [5.513, 1.275, 23.896], [7.262, 7.819, 23.54], [3.76, 1.314, 21.944], [9.171, 0.381, 20.193], [7.264, 9.286, 22.146], [5.513, 6.525, 23.91], [6.027, 5.19, 16.638], [0.26, 2.571, 23.534], [0.962, 2.115, 17.878], [5.512, 10.402, 22.427], [0.264, 6.57, 21.958], [9.01, 8.97, 23.968], [2.01, 10.406, 22.433], [5.509, 3.717, 23.957], [3.853, 5.99, 19.719], [4.574, 6.117, 17.702], [5.668, 3.245, 17.35], [8.46, 2.527, 18.636], [2.01, 1.279, 23.901], [9.01, 10.406, 22.434], [0.087, 9.295, 16.259], [2.015, 5.159, 22.434], [5.191, 4.087, 14.955], [9.008, 1.276, 23.907], [1.058, 10.083, 17.886], [7.659, 8.665, 19.156], [4.268, 0.511, 15.671], [10.438, 0.656, 13.799], [8.003, 4.145, 16.498], [9.806, 1.41, 12.165], [7.736, 9.381, 17.454], [5.022, 2.484, 15.827], [9.047, 6.02, 14.843], [8.998, 8.139, 16.716], [9.678, 9.59, 14.311], [0.139, 7.456, 19.663], [9.124, 0.17, 16.921], [3.612, 6.478, 15.28], [6.922, 0.622, 17.891], [5.921, 2.675, 20.048], [1.961, 7.74, 12.833], [6.278, 9.125, 16.316], [2.144, 4.276, 14.054], [3.807, 8.954, 17.092], [1.286, 0.281, 15.238], [2.788, 6.932, 16.967]]}, "structure_after_r2SCAN": {"cell_angstrom": [10.5, 10.5, 29.0], "elements": "O Si O Si O O Si Si O Si O Si O O O O Si O O O O Si Si O O O Si O O O O O Si O O O O Si O O O O Si O O Si Si Si O O O Si O O Si O O O O O O Si Si O O O O O Si Si Si Si O O O O O Hf O Hf O Hf O O O O Hf O O O Hf O O O Hf Hf O O O O O Hf O O O Hf O O O O O Hf Hf Hf Hf Hf Hf O O Hf O O O O Hf Hf O Hf O O Hf O Hf O O O O Hf Hf Hf O O O O O Ta O O Ta Ta Tl O O Tl O O O O Tl O Tl O O Ta", "tags": "11000111100000111010100001100110101010001001010000001100100111111111110012121112111122121221121111122122122212211212212221221212222211112212121111111111111111111111", "positions_angstrom": [[1.338, 10.279, 12.499], [7.852, 4.482, 11.245], [5.775, 4.204, 5.293], [0.482, 7.724, 5.936], [7.397, 4.171, 7.303], [4.176, 4.013, 11.813], [5.672, 0.936, 9.531], [4.83, 6.751, 14.521], [6.639, 4.732, 12.282], [7.151, 4.893, 5.856], [1.87, 5.605, 8.171], [2.647, 4.184, 8.182], [4.549, 8.046, 6.194], [10.038, 4.964, 7.168], [6.609, 2.244, 9.234], [7.414, 5.136, 9.813], [6.454, 6.409, 9.501], [0.224, 9.252, 5.392], [7.465, 7.703, 9.54], [6.677, 8.81, 7.307], [4.848, 1.661, 10.74], [1.114, 0.074, 5.844], [10.056, 5.0, 5.536], [2.691, 8.866, 8.097], [0.391, 0.531, 7.212], [1.33, 5.469, 11.968], [3.663, 2.775, 10.905], [0.072, 7.45, 7.512], [1.223, 1.496, 5.063], [10.328, 5.879, 9.713], [2.993, 3.478, 9.61], [8.544, 4.627, 5.032], [3.108, 9.994, 9.209], [0.797, 4.043, 5.056], [2.613, 1.856, 11.755], [3.434, 2.932, 5.347], [6.759, 10.212, 9.574], [5.918, 7.465, 6.825], [4.088, 4.281, 7.446], [10.306, 6.548, 5.054], [6.191, 6.242, 15.21], [8.363, 1.619, 7.398], [0.286, 5.98, 8.192], [0.183, 3.413, 10.668], [2.669, 10.062, 5.898], [5.167, 5.285, 11.903], [9.507, 0.617, 8.02], [7.537, 9.067, 8.652], [5.611, 6.534, 8.117], [2.092, 7.518, 5.884], [8.942, 9.605, 8.125], [4.738, 3.371, 6.25], [8.185, 2.927, 11.047], [9.683, 1.229, 9.526], [7.131, 2.637, 7.787], [1.788, 3.089, 7.31], [9.167, 5.196, 11.871], [5.706, 2.26, 7.02], [6.842, 6.506, 5.888], [4.609, 6.297, 13.002], [4.429, 0.281, 8.651], [9.618, 2.185, 10.828], [4.73, 9.169, 15.956], [4.571, 8.363, 14.553], [2.999, 2.365, 16.147], [3.361, 9.633, 10.832], [5.267, 6.241, 10.594], [1.841, 0.454, 9.673], [2.234, 0.316, 11.298], [0.116, 5.01, 11.088], [1.808, 2.898, 5.672], [3.081, 8.616, 6.532], [6.62, 1.322, 15.362], [1.925, 8.554, 24.0], [1.752, 2.03, 20.202], [5.425, 8.552, 23.995], [4.996, 7.468, 19.833], [0.513, 0.485, 19.623], [7.124, 5.668, 18.155], [3.676, 2.154, 23.562], [10.301, 4.466, 18.354], [3.927, 1.796, 20.045], [5.266, -0.324, 20.288], [1.995, 4.964, 17.295], [3.678, 3.624, 22.171], [7.178, 3.623, 22.18], [8.133, 1.68, 16.522], [1.934, 6.111, 23.944], [3.546, 0.498, 18.498], [0.175, 3.627, 22.183], [7.175, 2.15, 23.566], [3.571, 3.557, 19.093], [5.55, 5.0, 20.401], [8.925, 6.11, 23.951], [3.731, 9.021, 19.353], [8.474, 4.143, 18.6], [9.519, 1.651, 14.987], [1.282, 7.461, 16.081], [1.891, 4.957, 20.333], [1.929, 3.303, 23.991], [7.179, 0.898, 21.98], [6.853, 6.536, 19.987], [3.684, 6.152, 21.985], [0.168, 0.901, 21.985], [2.612, 7.222, 18.906], [5.428, 4.741, 22.468], [0.173, 8.872, 22.186], [7.178, 6.15, 21.989], [8.52, 5.128, 20.323], [3.674, 8.872, 22.179], [8.923, 3.301, 23.999], [7.138, 0.879, 19.827], [1.53, 3.577, 18.804], [3.677, 7.403, 23.572], [2.265, 0.691, 16.879], [0.175, 7.406, 23.579], [8.925, 4.742, 22.475], [2.008, 9.766, 20.333], [5.427, 0.858, 23.932], [7.176, 7.402, 23.576], [3.674, 0.897, 21.98], [9.088, -0.012, 20.214], [7.178, 8.87, 22.181], [5.427, 6.108, 23.945], [5.953, 4.847, 16.677], [0.174, 2.154, 23.57], [0.869, 1.772, 17.913], [5.426, 9.986, 22.462], [0.178, 6.153, 21.994], [8.923, 8.553, 24.004], [1.924, 9.989, 22.468], [5.423, 3.3, 23.992], [3.775, 5.608, 19.756], [4.478, 5.75, 17.721], [5.564, 2.904, 17.39], [8.374, 2.162, 18.689], [1.924, 0.862, 23.936], [8.924, 9.99, 22.469], [0.032, 9.0, 16.216], [1.928, 4.743, 22.469], [5.106, 3.752, 14.964], [8.922, 0.859, 23.942], [1.001, 9.739, 17.868], [7.593, 8.281, 19.185], [4.205, 0.178, 15.774], [10.391, 0.452, 13.808], [7.91, 3.795, 16.543], [9.811, 1.319, 12.176], [7.698, 9.022, 17.494], [4.942, 2.157, 15.854], [8.992, 5.718, 14.942], [8.964, 7.814, 16.688], [9.636, 9.362, 14.248], [0.055, 7.028, 19.703], [9.067, -0.171, 16.941], [3.535, 6.157, 15.292], [6.862, 0.253, 17.929], [5.818, 2.28, 20.097], [1.957, 7.64, 12.902], [6.248, 8.788, 16.345], [2.182, 4.048, 14.112], [3.793, 8.582, 17.172], [1.217, 0.036, 15.243], [2.708, 6.599, 17.01]]}, "run_times": ["melt and quench of 2 cells with the learned potential PET-MAD, 64 runs (164 atoms): 2,117 to 5,622 s each on 4 vCPUs (AMD EPYC, Intel Xeon).", "r²SCAN relaxation, 128 runs (164 atoms): 115 to 777 s each on 16 vCPUs (AMD EPYC, Intel Xeon).", "HSE06 single point, 4 runs (164 atoms): 643 to 810 s each on 16 vCPUs (AMD EPYC)."]}